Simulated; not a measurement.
{"formula": "Ca2RhIr3As4", "space_group": "P-4m2", "property": "optical response and colour of a metal", "method": {"name": "r²SCAN", "program": "dft", "known_error": "In our tests on 21 metals, its reflectance near 633 nm missed the measured one by 4 percentage points in the median, but by 19 to 28 in copper, TiN and AuAl₂, and in an earlier test by 38 in VN."}, "notes": ["The spectrum is that of independent particles, without local fields or spin–orbit coupling. The free electrons' damping isn't calculated, but taken as 0.1 eV. The transitions between bands are smeared by 0.1 eV, and their lifetimes, which would smooth peaks and dips, are left out.", "A reflectance is a flat surface's at normal incidence, and the colour is that of its mirror reflection in daylight. They and ε are means over polarisations. The film is free-standing and has that mean ε, and the sunlight is AM1.5G. The sphere is far smaller than the wavelength, and a value for a range is a mean over photon energy.", "The lowest plasmon is taken as the first energy at which ε₁ rises through zero with an ε₂ under 2, or under 5 if that zero is sharp. The strongest peak of energy loss can lie far higher. Over 8 eV ε₁ often grazes zero, so the plasmon can be many eV wide, and another zero could have counted. Its energy hasn't been tested against measurement."], "values": {"unscreened_plasma_energy_of_free_electrons_eV": 3.63, "least_unscreened_plasma_energy_over_polarisations_eV": 1.56, "polarisation_of_plasmon_and_onset": "across c", "lowest_plasmon_eV": 19.75, "interband_onset_eV": null, "reflectance_percent": {"450 nm": 41, "550 nm": 48, "633 nm": 55, "650 nm": 56}, "permittivity_at_633_nm": {"ε1": -4.9, "ε2": 15}, "interband_ε2": {"0.5 eV": 57, "0.75 eV": 46, "1 eV": 33, "1.25 eV": 23, "1.5 eV": 23, "2 eV": 14, "3 eV": 8.2, "5 eV": 6.7}, "plasmonic_quality_−ε1/ε2_at_633_nm": 0.33, "colour_CIELAB": {"L*": 75, "a*": 3, "b*": 9, "C*": 9}, "sunlight_absorbed_by_an_opaque_piece_percent": 45, "daylight_through_a_10_nm_film_percent": 36, "width_of_hyperbolic_range_eV": 0.02, "absorption_of_a_small_sphere_in_water_um2_per_um3": {"400 to 700 nm": 22, "700 to 1350 nm": 6.2}, "mean_interband_ε2_from_800_to_2500_nm": 35}, "structure": {"cell": {"a": 4.267, "c": 9.901}, "sites": [["Ca", "2g", 0, 0.5, 0.2569], ["Rh", "1a", 0, 0, 0], ["Ir", "1b", 0.5, 0.5, 0], ["Ir", "2g", 0, 0.5, 0.6194], ["As", "1c", 0.5, 0.5, 0.5], ["As", "1d", 0, 0, 0.5], ["As", "2g", 0, 0.5, 0.864]], "relaxed_in": "r²SCAN", "starting_structure": "a calculated one from the Alexandria database"}, "ground_state": {"method": "r²SCAN", "program": "dft", "energy_above_hull_meV_per_atom": 56, "magnetic_order": "none"}, "notes_on_the_results": {"notes": ["The free electrons' plasma energy is 3.63 eV (4.3 across c and 1.6 along c). The plasmon is given for light polarised across c, where the crystal conducts best. That polarisation's ε₁ first rises through zero at 2.16 eV, but with an ε₂ of 11 that is too damped to count as a plasmon. The lowest zero that is sharp, or has little loss, is the plasmon at 19.75 eV.", "Up to 8 eV, the mean ε₂ of the transitions between bands has local peaks of 58 at 0.5 eV and 9.0 at 6.9 eV. For light polarised across c, the ε₂ of the transitions between bands is already over 1 at 0.3 eV, the lowest energy that is looked at, so no onset is given. A clear window, in which it stays under 1 just above the plasmon, is looked for only where the plasmon lies under 5 eV.", "At 633 nm, by axis, ε is −1.1 + 14i across c and −12 + 17i along c. Depending on the polarisation, it reflects 49% across c and 68% along c, a contrast of 19 points.", "Between 0.5 and 5 eV, a small sphere of it in water absorbs with its most prominent peak at 3.08 eV, where its cross-section for each volume is 34 μm² per μm³ and ε is −0.60 + 7.0i for the polarisation that absorbs most. By 5 eV that cross-section has risen further, to 42. The sphere's plasmon needs ε₁ near −3.5 and a small ε₂.", "From 2.17 eV to 3.13 eV, ε₁ is negative for one polarisation and positive for another, and that is the widest of several such stretches. But to count as hyperbolic it has to be larger in size than ε₂ in both, and no such range is 0.05 eV wide. Within that stretch it comes nearest at 2.68 eV, where ε is 1.3 + 10i across c and −1.2 + 8.6i along c."]}, "run_times": {"this_property": ["r²SCAN single point with independent-particle optics (10 atoms, 294 k-points, 147-point k-mesh for the optics, 160 bands, k·p interpolation between the k-points): 1.7 min on 4 vCPUs (AMD EPYC)."]}}